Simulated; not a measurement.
{"formula": "Zn(NO3)2", "space_group": "Pa-3", "property": "band gap under pressure", "method": {"name": "r²SCAN, from cells of slightly less and more volume with the shape and atoms relaxed, at 0 K", "program": "dft", "known_error": "In our tests of r²SCAN on nine mostly stiff crystals without moments, the gap's dE/d ln V was on average 1.0 eV from the measured one and its dE/dP 7 meV per GPa, though a soft crystal's error per GPa can be many times that."}, "notes": ["The remaining notes are on the crystal's structure and ground state.", "The gap in r²SCAN is typically 20 to 30% too narrow, by our tests."], "caution": "Some of these results are doubtful; see the notes after them.", "values": {"gap_slope_with_pressure_meV_per_GPa": -11.7, "gap_slope_with_log_volume_eV": 0.58, "least_direct_gap_slope_with_log_volume_eV": 0.47, "hydrostatic_bulk_modulus_GPa": 49.8}, "structure": {"cell": {"a": 7.483}, "sites": [["Zn", "4a", 0, 0, 0], ["N", "8c", 0.3232, 0.3232, 0.3232], ["O", "24d", 0.0561, 0.7081, 0.3173]], "relaxed_in": "r²SCAN", "starting_structure": "a calculated one from the Materials Project"}, "ground_state": {"method": "r²SCAN", "program": "dft", "energy_above_hull_meV_per_atom": 6, "band_gap_eV": 3.98, "magnetic_order": "none"}, "notes_on_the_results": {"notes": ["With 2% less and more volume (steps of 0.02 in ln V), and the shape and atoms relaxed, the pressure changes by +1.03 and −0.96 GPa, which is a bulk modulus of 49.8 GPa.", "The r²SCAN gap changes by −13 meV when squeezed and by +11 meV when stretched, so dE/d ln V is 0.58 eV and dE/dP is −11.7 meV per GPa.", "The least direct gap changes by −10 meV when squeezed and by +8 meV when stretched, so its dE/d ln V is 0.47 eV and its dE/dP is −9.4 meV per GPa.", "A slope of under 1 eV in the volume is within the method's error, so even its sign is unsure.", "The remaining notes are on the crystal's structure and ground state.", "The crystal lies 6 meV per atom above another structure of this formula, one built by analogy with a form of CoN₂O₆, in space group R-3."]}, "run_times": {"this_property": ["r²SCAN relaxation in a fixed cell, 3 runs (36 atoms, 5×5×5 k-mesh): from 13 s (5 steps) to 16 s (4 steps) on 16 vCPUs (AMD EPYC), summing to 44 s.", "r²SCAN single point with band energies, 3 runs (36 atoms, 3×3×3 k-mesh, bands at 21 k-points): 7 to 9 s each on 16 vCPUs (AMD EPYC), summing to 23 s.", "Together these used 18 vCPU-minutes."]}}